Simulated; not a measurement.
{"formula": "CuMn2O6", "space_group": "P-31m", "property": "relaxed structure and formation energy", "method": {"name": "r²SCAN+U+rVV10 (U = 3 eV on Cu and 1.7 eV on Mn)", "program": "dft", "known_error": "On oxides, oxysalts and halides of mono- and divalent Cu in our tests, each left out of the fit of its elements' energies, it missed measured formation enthalpies by 0.02 eV per atom on average. Its competing phases and elements may have used any of our builds. Put on one zero, their energies agreed within 0.13 meV per atom in nine of ten, but about one magnetic run in fifty ended in another state."}, "notes": ["The hull is built from a list of measured and predicted phases of these elements, in the same method. Most of those were relaxed by a learned potential and then loosely by DFT, which in a few left the potential's cell as it was.", "The energies of the metals with a U, and of O₂, F₂ and Cl₂, each have a shift that is fitted to measured formation enthalpies.", "The states at the Fermi level are averaged over about 0.1 eV.", "The formation energy is relative to Cu's fitted energy, Mn's fitted energy and O₂'s fitted energy.", "r²SCAN+U+rVV10 can choose the wrong magnetic order, or give one to a crystal that really has none."], "caution": "Some of these results are doubtful; see the notes after them.", "values": {"formation_energy_eV_per_atom": -1.191, "energy_above_hull_meV_per_atom": 223, "band_gap_eV": 0.0, "states_at_fermi_level_per_eV_per_atom": 0.21, "unenhanced_sommerfeld_coefficient_mJ_per_K2_per_mol_of_atoms": 0.49, "density_g_per_cm3": 4.94, "volume_Å3_per_atom": 10.06, "magnetic_order": "ferrimagnetic", "kind_of_order_is_decided_in_this_method": true, "net_moment_μB_per_formula_unit": 3.0, "dimensions_of_bonding": 2, "is_polar": false, "nearest_neighbours_Å": {"Mn–O": 1.9, "Cu–O": 1.97}, "neighbours": {"Cu": "6 O at 1.97 Å [CuO₆ octahedron, angles 81 to 99°]", "Mn": "6 O at 1.90 Å [MnO₆ octahedron, angles 80 to 97°]", "O": "2 Mn at 1.90 Å and 1 Cu at 1.97 Å"}, "shortest_distances_of_other_pairs_Å": {"Cu–Mn": 2.9, "Mn–Mn": 2.9}, "lowest_mixture_of_other_formulas": [{"formula": "MnO2", "space_group": "P4_2/mnm", "share_of_atoms": 0.667, "formation_energy_eV_per_atom": -1.849, "structure_is_from": "the Materials Project"}, {"formula": "CuO", "space_group": "C2/c", "share_of_atoms": 0.222, "formation_energy_eV_per_atom": -0.818, "structure_is_from": "the Materials Project"}, {"formula": "O2", "share_of_atoms": 0.111}], "energy_above_that_mixture_meV_per_atom": 223}, "structure": {"cell": {"a": 5.019, "c": 4.151}, "sites": [["Cu", "1a", 0, 0, 0], ["Mn", "2c", "1/3", "2/3", 0], ["O", "6k", 0.3453, 0, 0.2281]], "relaxed_in": "r²SCAN+U+rVV10 (U = 3 eV on Cu and 1.7 eV on Mn)", "before_relaxation": {"source": "a calculated one from the Alexandria database", "space_group": "P-31m", "cell": {"a": 5.08, "c": 4.429}, "sites": [["Cu", "1a", 0, 0, 0], ["Mn", "2c", "1/3", "2/3", 0], ["O", "6k", 0.3361, 0, 0.2158]]}}, "notes_on_the_results": {"notes": ["DFT reaches this structure both by itself and after a learned potential has taken the relaxation's first steps. No distortion of lower symmetry was looked for, except any that an order of spins or orbitals brings, so the crystal may be unstable against one.", "Through its 6 O, Cu shares edges with 6 Mn. Through its 6 O, Mn shares edges with 3 Cu and 3 Mn.", "The strongest bonds, judged by their lengths, form layers, and the shortest contact between those is O–O at 2.74 Å.", "Another structure of this formula, one built by analogy with a form of CuV₂O₆, in space group P-1, lies 79 meV per atom above the crystal.", "Occupations of the d shells' natural orbitals, out of 1 for each spin, with U = 3 eV on Cu and 1.7 eV on Mn: Cu, majority 1.00 × 2, 0.99 × 3 and minority 0.99 × 3, 0.58 × 2; Mn, majority 0.98 × 2, 0.96, 0.54 × 2 and minority 0.31 × 2, 0.11 × 3.", "The electrons with a U may settle in several states, and this is the lowest that a search found in this cell.", "Its electrons could fill whole bands, but these overlap the next by at least 0.96 eV.", "The crystal comes out as a metal with its U, which suits insulators: a U favours moments, and an order of charges or orbitals that would open a gap can be missed."]}, "run_times": {"relaxation_and_ground_state": ["The learned potential PET-OMat, first guess at the structure, which DFT may not use (9 atoms): 8 s on 4 vCPUs (AMD EPYC).", "r²SCAN+U+rVV10 single point, 23 runs: from 5 s (9 atoms, 324 k-points, light settings) to 45 s (18 atoms, 45 k-points, spin-polarised) on 4 vCPUs (AMD EPYC), summing to 5.3 min.", "r²SCAN+U+rVV10 single point, 9 runs (spin-polarised): from 6 s (18 atoms, 196 k-points, light settings) to 31 s (18 atoms, 192 k-points, light settings) on 16 vCPUs (AMD EPYC), summing to 2.4 min.", "r²SCAN+U+rVV10 search for the lowest filling of the orbitals, 4 runs (spin-polarised, light settings): from 8 s (9 atoms, 36 k-points) to 54 s (9 atoms, 3×3×3 k-mesh) on 4 vCPUs (AMD EPYC), summing to 2.0 min.", "r²SCAN+U+rVV10 single point, 8 runs (9 atoms, 96 k-points, spin-polarised): 33 s to 4.8 min each on 4 vCPUs (AMD EPYC), summing to 19 min.", "r²SCAN+U+rVV10 relaxation, 11 runs (spin-polarised): from 9 s (9 atoms, 162 k-points, 2 steps) to 2.3 min (36 atoms, 108 k-points, 13 steps) on 16 vCPUs (AMD EPYC), summing to 7.1 min.", "r²SCAN+U+rVV10 single point with band energies, 2 runs (9 atoms, 1,200 k-points, spin-polarised): 11 s (bands at 6 k-points) and 15 s (bands at 301 k-points) on 16 vCPUs (AMD EPYC).", "Together these used 4.4 vCPU-hours."]}}